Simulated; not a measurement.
{"formula": "ZrCoRuSn", "space_group": "F-43m", "property": "Mössbauer parameters", "of": {"nucleus": "119Sn"}, "method": {"name": "r²SCAN", "program": "dft", "known_error": "In our tests its isomer shifts missed 27 measured ones by 0.12 mm/s on average, and its splittings were typically a quarter off, and too large for tin(II)."}, "notes": ["The parameters are for atoms at rest. Velocities are for the γ ray of 23.87 keV. The splitting has the sign of eQVzz, for the excited level's tabulated quadrupole moment Q of −132 mb (Stone, IAEA, INDC(NDS)-0833, 2021).", "The hyperfine field rests on the calculated magnetic order, leaves out its orbital and dipolar parts, and isn't given as a value. At Sb in Pd₂MnSb it was 15% too large (Phys. Rev. C 13, OSTI 7362589).", "The isomer shift is against CaSnO₃ or SnO₂, from the density at the nucleus by a straight line that is fitted to the measured shifts of 27 sites. How well it ranks similar crystals hasn't been tested.", "Spin–orbit coupling is left out, which can move the gradients at and beside Sn. In our tests it moved some heavy elements' by next to nothing, and Bi's in Bi₂Se₃ by over half.", "The gradients are those of the magnetic state, whose order, uneven filling of the orbitals or slight distortion can give a site a gradient or an asymmetry that the structure's symmetry forbids.", "The remaining notes are on the crystal's structure and ground state.", "r²SCAN puts the magnetic metals Cr, Fe and Co too low in energy beside many of their compounds, so one that has been made can seem unstable, most of all where that element is among its competing phases.", "r²SCAN can give a metal moments that are too large, or that the real one lacks, and can choose the wrong order."], "structure": {"cell": {"a": 6.378}, "sites": [["Zr", "4a", 0, 0, 0], ["Co", "4c", 0.25, 0.25, 0.25], ["Ru", "4d", 0.75, 0.75, 0.75], ["Sn", "4b", 0.5, 0.5, 0.5]], "relaxed_in": "r²SCAN", "starting_structure": "a calculated one from the Open Quantum Materials Database"}, "values": {"sites": {"Sn": {"isomer_shift_mm_per_s": 1.23, "quadrupole_splitting_mm_per_s": -0.01, "Vzz_1e21_V_per_m2": 0.123, "asymmetry": 0, "Vzz_axis": "along ⟨100⟩", "contact_hyperfine_field_T": null}}}, "ground_state": {"method": "r²SCAN", "program": "dft", "energy_above_hull_meV_per_atom": 64, "magnetic_order": "antiferromagnetic"}, "notes_on_the_results": {"notes": ["At Sn the calculation gives a contact hyperfine field of zero.", "By Löwdin's projections, Sn's valence shell holds 1.28 s and 3.06 p electrons, of which the p orbital along the axis of Vzz holds 1.02 electrons, and the two across it 1.02 each on average. These counts move charge from anions to cations, so they compare only between sites with like neighbours, and to about 0.03 electron. In our tests an imbalance of under 0.2 electron followed the gradient poorly. In a few test crystals an s electron was worth about +3.6 mm/s of shift, and a p electron −0.4.", "The structure's symmetry would allow no gradient at Sn, but the magnetic order, or a distortion too slight to be shown, breaks that symmetry."]}, "run_times": {"this_property": ["r²SCAN single point with electric field gradients, 2 runs (8 atoms, spin-polarised): 19 s (1,372 k-points) and 61 s (2,916 k-points) on 16 vCPUs.", "r²SCAN single point (8 atoms, 640 k-points, spin-polarised): 85 s on 4 vCPUs (AMD EPYC).", "Together these used 27 vCPU-minutes."]}}